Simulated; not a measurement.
{"formula": "Cs2ThBr4Cl2", "space_group": "C2/m", "property": "orbital make-up of the electronic states", "method": {"name": "r²SCAN+rVV10, with Löwdin's projections of the states", "program": "our DFT code", "known_error": "In our tests on 61 crystals, our DFT code and VASP agreed within 0.05 eV on a centre and 1 point on a share nine times in ten, but another choice of orbitals often changes a share by 10 to 60% of itself, and typically moves a centre by 0.1 eV, or by 0.3 for an early metal's d and 0.7 for a metal's p."}, "notes": ["Our DFT code projects the states on free atoms' orbitals, made orthogonal by Löwdin's method, and our own script averages over energy, so counts and shares are approximate.", "A shell's centre is the mean energy of the middle 80% of its filled states, over all its element's atoms, and its marks are the means around their 10% and 90% points. Its count includes its share of the bonds, so a formally empty shell has one too.", "Energies are from the valence-band top, and states are counted down to −12 eV, or −17 for Cs 5p, Th 6d, Br 4p and Cl 3p. A shell may have gaps between its marks, so its centre is a mean and needn't be a level. Weight in a distant band can pull a mark far out, and the centre too.", "The shares of the highest filled and the lowest empty state are means over any states that are degenerate with them. Those within 0.3 eV can differ, since a flatter band nearby can outweigh that state.", "In reality the 5f states of Th are much changed by spin–orbit coupling and by correlation, which are left out, so their figures are only a rough guide.", "The rest of the states lies in shells that aren't named, such as most elements' outer s, or in no orbital, as between the atoms. Most metals' empty p shells aren't projected on, so their neighbours' counts and shares take in part of that weight.", "The empty d shell of Cs isn't projected on, so the other atoms' shares take in part of that weight.", "The d shell of Th is wide enough to take in part of the neighbours' states, so its weight in the filled states can be too high.", "The f shell of Th is empty in the free atom, so its count is mixed in from other states, and its weight in the filled states depends much on the projection.", "r²SCAN puts the empty f levels of Th too low, so their share of the lowest empty states can be too high.", "These states are calculated without spin–orbit coupling, which would split Br 4p, Cs 5p, Th 5f and Th 6d.", "The remaining notes are on the crystal's structure and ground state.", "The gap of a halide in r²SCAN+rVV10 is typically 25 to 35% too narrow, by our tests."], "structure": {"cell": {"a": 13.338, "b": 7.813, "c": 7.875, "beta": 126.5}, "sites": [["Cs", "4i", 0.2493, 0, 0.7598], ["Th", "2a", 0, 0, 0], ["Br", "8j", 0.0119, 0.2564, 0.2673], ["Cl", "4i", 0.2477, 0, 0.2244]], "relaxed_in": "r²SCAN+rVV10", "starting_structure": "a calculated one, made by putting other elements into a structure from the Materials Project or the Crystallography Open Database and relaxing it with the learned potential PET-OMat"}, "values": {"filled_shells": {"Cs 5p": {"electrons_per_atom": 6.0, "centre_eV": -6.49, "lower_mark_eV": -6.5, "upper_mark_eV": -6.4}, "Th 6d": {"electrons_per_atom": 2.2, "centre_eV": null, "lower_mark_eV": null, "upper_mark_eV": -1.3}, "Th 5f": {"electrons_per_atom": 0.7, "centre_eV": -0.86, "lower_mark_eV": -1.5, "upper_mark_eV": -0.4}, "Br 4p": {"electrons_per_atom": 5.5, "centre_eV": -1.02, "lower_mark_eV": -2.1, "upper_mark_eV": -0.4}, "Cl 3p": {"electrons_per_atom": 5.5, "centre_eV": -1.58, "lower_mark_eV": -2.5, "upper_mark_eV": -0.6}}, "shares_within_0.3_eV_of_the_valence_band_top_percent": {"Br 4p": 96, "Cl 3p": 1, "Th 5f": 1, "the rest": 1}, "shares_within_0.3_eV_of_the_conduction_band_bottom_percent": {"Th 5f": 92, "Th 6d": 3, "Br 4p": 2, "the rest": 3}, "shares_of_the_highest_filled_state_percent": {"Br 4p": 100}, "shares_of_the_lowest_empty_state_percent": {"Th 5f": 96, "the rest": 4}}, "ground_state": {"method": "r²SCAN+rVV10", "program": "our DFT code", "energy_above_hull_meV_per_atom": 14, "magnetic_order": "none"}, "notes_on_the_results": {"notes": ["Part of Th 6d lies far down, among the s bands, which pull its lower mark down to −13.5 eV, and can pull its centre too, which comes out at −3.44 eV, so neither is given as a value.", "The highest energy at which Cs 5p holds most of the states is −6.40 eV, and the next band begins 3.55 eV above that."]}, "run_times": {"this_property": ["Our DFT code, r²SCAN+rVV10 single point with density of states (9 atoms, 5×5×5 k-mesh, 10×10×10 k-mesh for the density of states): 40 s on 16 vCPUs (Intel Xeon)."]}}